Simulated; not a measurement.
{"title": "H₂O breaking the Si–O back bond of (*O)₃SiF, on α-cristobalite SiO₂(101) with 4.9 single silanols per nm²", "sort": "cleavage of a back bond", "process": "chemical etching, by neutral molecules or atoms in a vacuum, with no ions, light or solvent", "equation": "(*O)₃SiF + H₂O(g) → (*O)₂SiF(OH) + *OH", "notation": "A star marks an atom that is bound to the rest of the solid, a dot a dangling bond, and (g) one molecule or atom in the gas.", "surface": "α-cristobalite SiO₂(101) with 4.9 single silanols per nm². On the reacting Si atom, F took the place of OH.", "molecules": ["H₂O, water"], "series": [{"series": "A molecule breaks one of a surface atom's bonds (the proton's relay: none; the surface: α-cristobalite SiO₂(101) with 4.9 single silanols per nm²; the site: 1; the bond: to *O (a back bond); the atom's end groups: F; the atom's bonds to the solid: 3)", "what_changes": "the etchant", "here": "H₂O"}, {"series": "A molecule breaks one of a surface atom's bonds (the etchant: H₂O; the surface: α-cristobalite SiO₂(101) with 4.9 single silanols per nm²; the site: 1; the bond: to *O (a back bond); the atom's end groups: F; the atom's bonds to the solid: 3)", "what_changes": "the proton's relay", "here": "none"}, {"series": "A molecule breaks one of a surface atom's bonds (the etchant: H₂O; the proton's relay: none; the surface: α-cristobalite SiO₂(101) with 4.9 single silanols per nm²; the site: 1; the bond: to *O (a back bond); the atom's bonds to the solid: 3)", "what_changes": "the atom's end groups", "here": "F"}, {"series": "A molecule breaks one of a surface atom's bonds (the etchant: H₂O; the proton's relay: none; the surface: α-cristobalite SiO₂(101) with 4.9 single silanols per nm²; the site: 1; the bond: to *O (a back bond); the atom's end groups: F; the atom's bonds to the solid: 3)", "what_changes": "the reacting element", "here": "Si"}, {"series": "A molecule breaks one of a surface atom's bonds (the etchant: H₂O; the proton's relay: none; the surface: α-cristobalite SiO₂(101) with 4.9 single silanols per nm²; the site: 1; the atom's end groups: F; the atom's bonds to the solid: 3; the kind of bond: one to the solid)", "what_changes": "the atom's replaced neighbours, and where an atom has unlike bonds the one that breaks", "here": "none, bond to *O (a back bond)"}, {"series": "A molecule breaks one of a surface atom's bonds (the etchant: H₂O; the proton's relay: none; the surface: α-cristobalite SiO₂(101) with 4.9 single silanols per nm²; the site: 1; the bond: to *O (a back bond); the atom's end groups: F; the atom's bonds to the solid: 3)", "what_changes": "the strain, in %", "here": "0"}, {"series": "A molecule breaks one of a surface atom's bonds (the etchant: H₂O; the proton's relay: none; the atom's end groups: F; the atom's bonds to the solid: 3; the kind of bond: one to the solid)", "what_changes": "the surface and its site, and where an atom has unlike bonds the one that breaks", "here": "α-cristobalite SiO₂(101) with 4.9 single silanols per nm²; site 1; (*O)₃SiF; bond to *O (a back bond)"}, {"series": "A molecule breaks one of a surface atom's bonds (the etchant: H₂O; the proton's relay: none; the surface: α-cristobalite SiO₂(101) with 4.9 single silanols per nm²; the site: 1; the atom's end groups at first: F; the kind of bond: one to the solid; the earlier steps' gas: HF)", "what_changes": "the number of earlier steps on that atom", "here": "0, (*O)₃SiF, bond to *O (a back bond)"}], "method": {"slab": "The slab was cut from the bulk crystal, with two sheets of tetrahedra. Its lowest layers are held at the bulk's places, and their cut bonds are capped with H. Its top was annealed with the learned potential PET-MAD-S 1.6, and r²SCAN+rVV10 then chose among several forms. For this record DFT relaxed all but the 40 held atoms of the slab's 111 (Si₃₂H₁₅O₆₃F), in a periodic cell of 12.86 by 12.86 Å at 99° (1.63 nm²) that is 22.5 Å high.", "dft": "Plane-wave PAW DFT, with a cutoff of 570 eV (around which the plane waves fade out), the Γ point alone, Gaussian smearing of 0.01 eV and a dipole correction. Each gas is one molecule in a box, at the same cutoff. Structures were converged on r²SCAN+rVV10's own forces, to 0.03 eV/Å unless a doubt says otherwise, by our optimiser, in which a learned potential only chooses the next point. Each energy is then a single point with a search for lower electronic states, magnetic ones included. The values in HSE06-D3(BJ), rev-vdW-DF2, RPBE and ωB97M-V are such single points on r²SCAN+rVV10's structures, and not those methods' own minima or saddles. RPBE has no dispersion term, so can put a state that dispersion binds, as it does a large adsorbed molecule, far too high.", "search": "Paths were searched with the potential PET-MAD (PET-MAD-S 1.6, learned from r²SCAN without spin), with D3(BJ) added. From 3 choices of reacting atoms it relaxed 167 poses with the bonds half made, tried to climb from 17 of them to saddles, and drove the bonds from 16 other starts, and found 31 paths, repeats included. 6 of the lowest paths were then tried in DFT. The record gives one that runs downhill from the gas if there is one, and otherwise the lowest, preferring those without side reactions. Each saddle has a negative curvature in DFT, and was followed down on both sides. A lower path, or another reaction altogether, may exist. Any barrier between the gas and the path's start wasn't searched for in DFT. Beside those counts, a second search from 40 new starts, with another learned potential, offered DFT two further paths. The lowest product was also sought by a second search, from new starts.", "clusters": "A value “on a cluster” is the slab's in ωB97M-V, plus the named method's less ωB97M-V's on H7FO4Si2, which is cut from each structure around the reacting atoms, with H on its 5 cut bonds. A gas is its own cluster. Those runs are the DFT code's, all-electron and scalar-relativistic, with the functionals in x2c-TZVPPall with added diffuse functions, and with no counterpoise correction. CCSD(T) is on restricted Hartree–Fock orbitals, with a frozen core and frozen natural orbitals, in x2c-TZVPPall, and MP2 adds the step to x2c-QZVPPall with diffuse functions, without extrapolating. Whatever the cluster leaves out, such as most of a molecule's binding by dispersion, stays the hybrid's. As a test of the cut, the change from r²SCAN+rVV10 to ωB97M-V in the barrier differs by 0.03 eV between cluster and slab, or 2% of that value. The lowest product has a cluster of its own, around its reacting atoms and any other changed bonds, which is cut from the surface before the step too. No test of that cut is given.", "zero_point_terms": "They are harmonic, from the vibrations of 9 atoms at and around the reacting bonds, with all the others held.", "warnings": "The optimiser's points go through the program's interface for dynamics, which can warn of a trajectory's energy whenever the search jumps to an unrelated structure. A real change of electronic state at a given structure shows against its single point, and is then listed as a doubt."}, "known_errors": ["Where 17 saddles from the same search were set against experiments, mostly for small molecules on silicon and metals, r²SCAN+rVV10's energy from the gas was off by 0.38 eV on average (70% of their mean size), and too low in 16. Against seven measured activation energies of eliminations from silanes, halodisilanes and germanes in the gas, r²SCAN+rVV10 with zero-point terms was off by 0.18 eV on average (8%), and missed our mark on the changes between like reactions (0.28 eV off, or about 100% of their mean size). On those molecules ωB97M-V (7%) and CCSD(T) (5%) met our marks. The highest step of one atom's removal didn't predict the measured activation energies of eight whole etches of Si and SiO₂, and missed our mark. Three of those, all by halogens or their atoms, had a stage for which no path to a stable product was found, and the other five were off by 0.8 eV on average (about 80%).", "In a random 44 steps with a whole barrier, a harder search from another seed moved that by a mean 0.04 eV (3%), and lowered no highest saddle by over 0.05 eV, but in two it found only a barrier 0.3 or 0.5 eV (5 or 48%) higher. Of eight with a partial or stray path, it lowered one by 1.05 eV (75% of those barriers' mean). Of 11 with no barrier, it gave a saddle in one. ", "Energies are electronic ones, extrapolated to no smearing, with no zero-point, thermal or entropy terms and no spin–orbit coupling. They hold for this slab and coverage, and the slab's size wasn't varied for this case."], "doubts": ["Some of these results are doubtful; see the notes after them."], "reacting_bonds": {"mechanism_searched": "The reacting Si atom gains OH, and the O atom from which it parts gains H.", "site_and_mechanism": "directly", "bonds_to_form": ["Si81–O112", "O85–H113"], "bonds_to_break": ["O112–H113", "Si81–O85"]}, "outcome": "One saddle was found on the path.", "values": [{"quantity": "barrier", "definition": "The energy of the saddle less that of the adsorbed complex. The path itself starts 0.44 eV above the latter, and no barrier between those two was calculated.", "eV": {"r²SCAN+rVV10": 1.7, "CCSD(T) on a cluster": 1.89, "HSE06-D3(BJ)": 1.79, "rev-vdW-DF2": 1.69, "RPBE": 1.95, "ωB97M-V": 1.77}, "agreement": "The slab's 4 methods with dispersion span 0.10 eV, or 6% of r²SCAN+rVV10's value.", "zero_point_term_to_add_eV": {"r²SCAN+rVV10": -0.1}}, {"quantity": "saddle's energy from the gas", "definition": "The energy of the saddle less that of the reactants apart. It's negative where the saddle lies below the gas's level.", "eV": {"r²SCAN+rVV10": 1.0, "CCSD(T) on a cluster": 1.26, "HSE06-D3(BJ)": 1.13, "rev-vdW-DF2": 1.05, "RPBE": 1.6, "ωB97M-V": 1.14}, "agreement": "The slab's 4 methods with dispersion agree on the sign, and span 0.14 eV, or 14% of r²SCAN+rVV10's value. RPBE, without dispersion, has the same sign as r²SCAN+rVV10.", "zero_point_term_to_add_eV": {"r²SCAN+rVV10": 0.0}}, {"quantity": "reverse barrier", "definition": "The energy of the saddle less that of the path's end.", "eV": {"r²SCAN+rVV10": 0.59, "CCSD(T) on a cluster": 0.73, "HSE06-D3(BJ)": 0.59, "rev-vdW-DF2": 0.5, "RPBE": 0.5}, "zero_point_term_to_add_eV": {"r²SCAN+rVV10": -0.1}}, {"quantity": "adsorption energy", "definition": "The energy of the adsorbed complex less that of the reactants apart. It's negative where the gas binds, before it reacts. Only places near the reacting sites were searched.", "eV": {"CCSD(T) on a cluster": -0.63, "HSE06-D3(BJ)": -0.66, "rev-vdW-DF2": -0.64, "RPBE": -0.34, "ωB97M-V": -0.63}, "zero_point_term_to_add_eV": {"r²SCAN+rVV10": 0.1}}, {"quantity": "reaction energy", "definition": "The energy of the path's end less that of the reactants apart. It's negative where the step releases energy. The product is the minimum in which this path ends, and may not be the lowest.", "eV": {"r²SCAN+rVV10": 0.41, "CCSD(T) on a cluster": 0.52, "HSE06-D3(BJ)": 0.54, "rev-vdW-DF2": 0.55, "RPBE": 1.11, "ωB97M-V": 0.45}, "agreement": "The slab's 4 methods with dispersion agree on the sign, and span 0.14 eV, or 34% of r²SCAN+rVV10's value. RPBE, without dispersion, has the same sign as r²SCAN+rVV10.", "zero_point_term_to_add_eV": {"r²SCAN+rVV10": 0.1}}, {"quantity": "reaction energy to the lowest product found", "definition": "The same equation's energy, to the lowest product of a separate search over sites and conformers, which a learned potential proposed and DFT relaxed. No path to that product was calculated. This case's series take this value. Its route or site: directly. In it O57 is bonded to H113 and Si53; Si81 is bonded to F111, O85, O78 and O112; O112 is bonded to H114 and Si81; H113 is bonded to O57.", "eV": {"r²SCAN+rVV10": -0.19, "CCSD(T) on a cluster": -0.09, "HSE06-D3(BJ)": -0.07, "rev-vdW-DF2": -0.11, "RPBE": 0.29, "ωB97M-V": -0.15}, "agreement": "The slab's 4 methods with dispersion agree on the sign, and span 0.12 eV, or 63% of r²SCAN+rVV10's value. RPBE, without dispersion, has the opposite sign to r²SCAN+rVV10."}], "rate_constants": {"about": "log₁₀ of rates in s⁻¹ over one saddle at one site, by harmonic transition-state theory. Each takes its method's energies, and r²SCAN+rVV10's quantum vibrations of the atoms that the zero-point terms cover, with those under 50 cm⁻¹ raised to that. The spread is that of the methods with dispersion. It isn't the whole error, since tunnelling, other paths, anharmonic motion and the other atoms' entropy are left out. None is given where a barrier is too low for the theory, or from a molecule that the method binds by under 3kT. They haven't been checked against measurements, and aren't rates of growth or etching.", "tables": [{"of": "From the gas over the saddle. It's for a free site and an ideal gas at 1 Torr, and holds while adsorbed molecules mostly desorb again. None is given where they would mostly fill the site.", "rates": [{"celsius": 25, "log10_per_second": {"r²SCAN+rVV10": null, "CCSD(T) on a cluster": -18.7, "HSE06-D3(BJ)": -16.6, "rev-vdW-DF2": -15.2, "RPBE": -24.6, "ωB97M-V": -16.7}}, {"celsius": 250, "log10_per_second": {"r²SCAN+rVV10": -7.3, "CCSD(T) on a cluster": -9.8, "HSE06-D3(BJ)": -8.6, "rev-vdW-DF2": -7.8, "RPBE": -13.1, "ωB97M-V": -8.7}, "spread_in_decades": 2.5}, {"celsius": 600, "log10_per_second": {"r²SCAN+rVV10": -3.4, "CCSD(T) on a cluster": -4.9, "HSE06-D3(BJ)": -4.2, "rev-vdW-DF2": -3.7, "RPBE": -6.9, "ωB97M-V": -4.2}, "spread_in_decades": 1.5}]}, {"of": "From the adsorbed complex over the saddle. The molecule can desorb instead, so this doesn't rank gases by how readily they react.", "rates": [{"celsius": 25, "log10_per_second": {"r²SCAN+rVV10": -14.5, "CCSD(T) on a cluster": -17.8, "HSE06-D3(BJ)": -16.1, "rev-vdW-DF2": -14.5, "RPBE": -18.7, "ωB97M-V": -15.8}, "spread_in_decades": 3.3}, {"celsius": 250, "log10_per_second": {"r²SCAN+rVV10": -3.0, "CCSD(T) on a cluster": -4.9, "HSE06-D3(BJ)": -3.9, "rev-vdW-DF2": -3.0, "RPBE": -5.4, "ωB97M-V": -3.8}, "spread_in_decades": 1.9}, {"celsius": 600, "log10_per_second": {"r²SCAN+rVV10": 3.1, "CCSD(T) on a cluster": 2.0, "HSE06-D3(BJ)": 2.5, "rev-vdW-DF2": 3.1, "RPBE": 1.6, "ωB97M-V": 2.6}, "spread_in_decades": 1.1}]}, {"of": "Backwards from the path's end over the saddle.", "rates": [{"celsius": 25, "log10_per_second": {"r²SCAN+rVV10": 4.4, "CCSD(T) on a cluster": 2.0, "HSE06-D3(BJ)": 4.4, "rev-vdW-DF2": 5.9, "RPBE": 6.0, "ωB97M-V": 2.7}, "spread_in_decades": 3.9}, {"celsius": 250, "log10_per_second": {"r²SCAN+rVV10": 8.0, "CCSD(T) on a cluster": 6.6, "HSE06-D3(BJ)": 8.0, "rev-vdW-DF2": 8.9, "RPBE": 8.9, "ωB97M-V": 7.0}, "spread_in_decades": 2.3}, {"celsius": 600, "log10_per_second": {"r²SCAN+rVV10": 9.9, "CCSD(T) on a cluster": 9.1, "HSE06-D3(BJ)": 9.9, "rev-vdW-DF2": 10.4, "RPBE": 10.5, "ωB97M-V": 9.3}, "spread_in_decades": 1.3}]}]}, "notes": ["Where two minima follow each other on the path, the saddle between them wasn't located. They can differ in conformation or in bonding."], "states": {"about": "All of these are r²SCAN+rVV10's, unless a key names another method. An atom's number is its place in the cell, and a bonded neighbour is any atom within about 1.3 times the sum of the covalent radii, which at a saddle can be a mere contact. Energies count from the surface before the step, with any arriving gas far away. An imaginary wavenumber is from DFT's curvature along a direction that the optimiser's model gave, so its size is a lower limit. Stiff vibrations are the harmonic ones above 1300 cm⁻¹, of the atoms around the reacting bonds alone. A slab's gap and edges are those of the whole thin slab at its k-points, surface states and underside included, so they aren't the material's own. Where a molecule has no bound empty level, its LUMO is a state of its box. The dipole is the whole cell's, and is positive where its positive end is on top.", "in_order": [{"state": "the surface before the step", "is": "a minimum", "lengths_Å": {"Si81–O85": 1.61}, "bonded_neighbours_Å": {"Si81": "F111 1.57, O85 1.61, O57 1.61, O78 1.61", "O85": "Si81 1.61, Si61 1.62"}, "bader_charges_e": {"Si81": 3.37, "O85": -1.68}, "gap_eV": {"r²SCAN+rVV10": 6.7, "HSE06-D3(BJ)": 7.78}, "band_edges_from_the_vacuum_eV": {"r²SCAN+rVV10": {"highest_filled": -8.22, "lowest_empty": -1.52}, "HSE06-D3(BJ)": {"highest_filled": -9.14, "lowest_empty": -1.36}}, "dipole_e_Å": -0.06, "angles_deg": {"Si81–O85–Si61": 141}}, {"state": "the arriving gas", "is": "a molecule of H₂O", "lengths_Å": {"O112–H113": 0.96}, "stiff_vibrations_per_cm": [1643, 3811, 3912], "bonded_neighbours_Å": {"O112": "H113 0.96, H114 0.96", "H113": "O112 0.96"}, "bader_charges_e": {"O112": -1.14, "H113": 0.57}, "homo_lumo_gap_eV": {"r²SCAN+rVV10": 7.22, "HSE06-D3(BJ)": 7.97}}, {"state": "the adsorbed complex", "is": "a minimum off the path, the lowest that was found with the gas whole, which may lie at another site", "lengths_Å": {"O112–H113": 0.97, "O112–H102": 1.69, "H114–F111": 2.07}, "stiff_vibrations_per_cm": [1675, 3692, 3827], "bonded_neighbours_Å": {"H102": "O98 0.99", "F111": "Si81 1.58", "O112": "H114 0.96, H113 0.97", "H113": "O112 0.97", "H114": "O112 0.96"}, "bader_charges_e": {"H102": 0.66, "F111": -0.87, "O112": -1.18, "H113": 0.61, "H114": 0.6, "sum over the atoms from the gas": 0.03}, "gap_eV": {"r²SCAN+rVV10": 6.49, "HSE06-D3(BJ)": 7.64}, "dipole_e_Å": -0.19}, {"state": "the path's start", "is": "a minimum", "energy_eV": -0.25, "lengths_Å": {"Si81–O112": 3.89, "O85–H113": 2.39, "O112–H113": 0.96, "Si81–O85": 1.61}}, {"state": "intermediate 1", "is": "a minimum", "energy_eV": 0.13, "lengths_Å": {"Si81–O112": 2.18, "O85–H113": 2.78, "O112–H113": 0.97, "Si81–O85": 1.62}}, {"state": "the saddle", "is": "a saddle", "energy_eV": 1.0, "lengths_Å": {"Si81–O112": 1.79, "O85–H113": 1.26, "O112–H113": 1.16, "Si81–O85": 1.85}, "angles_deg": {"H113–O112–Si81": 83, "O85–Si81–O112": 72, "O112–H113–O85": 125, "Si81–O85–H113": 78}, "imaginary_wavenumber_per_cm": 973, "stiff_vibrations_per_cm": [2038, 3823], "bonded_neighbours_Å": {"Si81": "O57 1.62, O78 1.63, O112 1.79, O85 1.85, F111 1.65", "O85": "H113 1.26, Si61 1.62, Si81 1.85", "O112": "H114 0.96, H113 1.16, Si81 1.79", "H113": "O112 1.16, O85 1.26"}, "bader_charges_e": {"Si81": 3.36, "O85": -1.58, "O112": -1.35, "H113": 0.66, "sum over the atoms from the gas": -0.06}, "gap_eV": {"r²SCAN+rVV10": 6.55, "HSE06-D3(BJ)": 7.56}, "dipole_e_Å": 0.17}, {"state": "the path's end", "is": "a minimum", "energy_eV": 0.41, "lengths_Å": {"Si81–O112": 1.64, "O85–H113": 0.96, "O112–H113": 1.92, "Si81–O85": 2.42}, "stiff_vibrations_per_cm": [3763, 3853], "bonded_neighbours_Å": {"Si81": "O57 1.61, O78 1.62, O112 1.64, F111 1.62", "O85": "H113 0.96, Si61 1.62", "O112": "H114 0.96, Si81 1.64", "H113": "O85 0.96"}, "bader_charges_e": {"Si81": 3.36, "O85": -1.46, "O112": -1.43, "H113": 0.64, "sum over the atoms from the gas": -0.18}, "gap_eV": {"r²SCAN+rVV10": 6.61, "HSE06-D3(BJ)": 7.64}, "dipole_e_Å": 0.16}]}, "structures": {"about": "Positions in Å of the reacting groups and the atoms that hold them, with the vacuum along +z. The minima and saddles are r²SCAN+rVV10's. The slab is periodic in its plane, so two bonded atoms may be printed a cell apart.", "the path's start": "O57 5.27 11.13 11.67; Si61 7.41 14.08 11.86; O78 3.75 13.12 12.42; Si81 5.10 12.31 12.75; O85 6.37 13.30 12.83; F111 4.95 11.69 14.20; O112 8.28 11.49 14.82; H113 7.95 12.12 14.17; H114 7.51 11.28 15.35", "the saddle": "O57 5.40 11.28 11.64; Si61 7.35 14.11 11.85; O78 3.71 13.22 12.44; Si81 4.87 12.17 12.89; O85 6.26 13.39 12.82; F111 3.88 11.00 13.54; O112 5.58 12.29 14.53; H113 6.36 12.95 13.99; H114 5.73 11.48 15.02", "the path's end": "O57 5.35 11.20 11.71; Si61 7.45 14.20 11.82; O78 3.64 13.02 12.51; Si81 4.65 11.85 13.01; O85 6.32 13.60 12.81; F111 3.67 10.68 13.54; O112 5.44 12.07 14.43; H113 6.55 13.47 13.74; H114 5.24 11.39 15.07"}, "notes_on_the_results": {"doubts": ["The path's start lies 0.44 eV above the adsorbed complex. No path up to it was converged, so a higher saddle may lie there."]}, "run_times": ["r²SCAN+rVV10 relaxation, with the learned potential PET-MAD choosing the steps, 11 runs (111 to 114 atoms): 30 to 59 s each on 16 vCPUs (AMD EPYC).", "r²SCAN+rVV10 single point, with a search for lower electronic states, 15 runs (111 to 114 atoms): 38 to 155 s each on 16 vCPUs (AMD EPYC, Intel Xeon).", "search for the lowest product with the learned potential PET-MAD and D3(BJ) (114 atoms): 588 s on 16 vCPUs (AMD EPYC).", "search for the step's paths with the learned potential PET-MAD and D3(BJ) (114 atoms): 4,635 s on 16 vCPUs (AMD EPYC).", "starts for a second search with the learned potential PET-MAD and D3(BJ) (114 atoms): 257 s on 8 vCPUs (Intel Xeon).", "searches for saddles and their ends with a learned potential, and not DFT (114 atoms): 43 s on one shared H100.", "single points on a second search's paths with the learned potential PET-MAD and D3(BJ) (114 atoms): 211 s on 4 vCPUs (AMD EPYC).", "r²SCAN+rVV10 relaxation of a molecule in the DFT code, with the learned potential PET-MAD choosing the steps (3 atoms): 12 s on 8 vCPUs (AMD EPYC).", "r²SCAN+rVV10 single point of a molecule in the DFT code, with a search for lower electronic states (3 atoms): 12 s on 8 vCPUs (AMD EPYC).", "r²SCAN+rVV10 search for saddles and their ends in the DFT code, with the learned potential PET-MAD choosing the steps (114 atoms): 708 s on 16 vCPUs (AMD EPYC).", "first guesses at the step's saddles with the learned potential PET-MAD and D3(BJ) (114 atoms): 412 s on 16 vCPUs (AMD EPYC).", "relaxations with a learned potential, and not DFT (114 atoms): 59 s on one shared H100.", "checks of the proposed structures with the learned potential PET-MAD and D3(BJ) (114 atoms): 47 s on 8 vCPUs (AMD EPYC).", "rev-vdW-DF2 single point, with a search for lower electronic states, 2 runs (111 to 114 atoms): 30 to 38 s each on 16 vCPUs (AMD EPYC).", "RPBE single point, with a search for lower electronic states, 2 runs (111 to 114 atoms): 19 to 22 s each on 16 vCPUs (AMD EPYC).", "HSE06-D3(BJ) single point, with a search for lower electronic states, 2 runs (111 to 114 atoms): 13 s each on one H200.", "ωB97M-V single point, with a search for lower electronic states, 2 runs (111 to 114 atoms): 24 to 25 s each on one H200.", "rev-vdW-DF2 single point of a molecule in the DFT code, with a search for lower electronic states (3 atoms): 13 s on 8 vCPUs (AMD EPYC).", "RPBE single point of a molecule in the DFT code, with a search for lower electronic states (3 atoms): 6 s on 8 vCPUs (AMD EPYC).", "HSE06-D3(BJ) single point of a molecule in the DFT code, with a search for lower electronic states (3 atoms): 12 s on 8 vCPUs (AMD EPYC).", "ωB97M-V single point of a molecule in the DFT code, with a search for lower electronic states (3 atoms): 32 s on 8 vCPUs (AMD EPYC).", "rev-vdW-DF2 single points on 3 structures in the DFT code, with a search for lower electronic states (114 atoms): 100 s on 16 vCPUs (AMD EPYC).", "RPBE single points on 3 structures in the DFT code, with a search for lower electronic states (114 atoms): 58 s on 16 vCPUs (AMD EPYC).", "HSE06-D3(BJ) single points on 3 structures in the DFT code, with a search for lower electronic states (114 atoms): 41 s on one H200.", "ωB97M-V single points on 3 structures in the DFT code, with a search for lower electronic states (114 atoms): 101 s on one H200.", "r²SCAN+rVV10 force constants by finite differences in the DFT code, 4 runs (111 to 114 atoms): 231 to 522 s each on 16 vCPUs (AMD EPYC).", "r²SCAN+rVV10 force constants by finite differences in the DFT code (3 atoms): 34 s on 8 vCPUs (AMD EPYC).", "single points of a molecule or a capped cluster in HSE06-D3(BJ), ωB97M-V, r²SCAN+rVV10, in a triple-zeta basis, in the DFT code, 7 runs (3 to 14 atoms): 4 to 14 s each on 8 vCPUs (AMD EPYC, AMD EPYC 9755, Intel Xeon).", "CCSD(T) of a molecule or a capped cluster in a triple-zeta basis, with MP2 in a quadruple-zeta one, in the DFT code, 6 runs (11 to 14 atoms): 15 to 150 s each on 16 vCPUs (AMD EPYC, AMD EPYC 9755, Intel Xeon).", "CCSD(T) of a molecule or a capped cluster in a triple-zeta basis, with MP2 in a quadruple-zeta one, in the DFT code (3 atoms): 4 s on 8 vCPUs (AMD EPYC)."]}